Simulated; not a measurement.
{"formula": "Al2TiCl8", "space_group": "P2_1/c", "property": "band gap and magnetic moments under pressure", "method": {"name": "r²SCAN+U+rVV10 (U = 1.4 eV on Ti), from cells of slightly less and more volume with the shape and atoms relaxed, at 0 K", "program": "dft", "known_error": "In our tests of r²SCAN on nine mostly stiff crystals without moments, the gap's dE/d ln V was on average 1.0 eV from the measured one and its dE/dP 7 meV per GPa, though a soft crystal's error per GPa can be many times that, and those tests say nothing of a magnet's slopes."}, "notes": ["Its molecules, chains or layers are only weakly bound to one another, so the modulus, and any slope per GPa, is rough.", "The remaining notes are on the crystal's structure and ground state.", "In our tests on five chlorides and bromides, the gap in r²SCAN with a U was up to 1.5 eV too narrow.", "r²SCAN+U+rVV10 can choose the wrong magnetic order, or give one to a crystal that really has none."], "caution": "Some of these results are doubtful; see the notes after them.", "structure": {"cell": {"a": 5.976, "b": 7.565, "c": 12.585, "beta": 93.39}, "sites": [["Al", "4e", 0.3885, 0.2416, 0.4094], ["Ti", "2a", 0, 0, 0], ["Cl", "4e", 0.2433, 0.0193, 0.839], ["Cl", "4e", 0.2682, 0.2421, 0.0691], ["Cl", "4e", 0.2479, 0.7492, 0.5861], ["Cl", "4e", 0.2735, 0.0113, 0.3315]], "relaxed_in": "r²SCAN+U+rVV10 (U = 1.4 eV on Ti)", "starting_structure": "a calculated one from the Materials Project"}, "values": {"gap_slope_with_pressure_meV_per_GPa": -52.9, "gap_slope_with_log_volume_eV": 0.57, "least_direct_gap_slope_with_log_volume_eV": 0.58, "log_moment_slope_with_log_volume": 0.0, "hydrostatic_bulk_modulus_GPa": 10.9}, "ground_state": {"method": "r²SCAN+U+rVV10", "program": "dft", "energy_above_hull_meV_per_atom": 21, "band_gap_eV": 2.48, "magnetic_order": "antiferromagnetic"}, "notes_on_the_results": {"notes": ["With 2% less and more volume (steps of 0.02 in ln V), and the shape and atoms relaxed, in the same magnetic order, the pressure changes by +0.24 and −0.19 GPa, which is a bulk modulus of 10.9 GPa. Each 1% of volume changes a by 0.15%, b by 0.50% and c by 0.36%, and the angles too.", "The r²SCAN+U+rVV10 gap changes by −12 meV when squeezed and by +11 meV when stretched, so dE/d ln V is 0.57 eV and dE/dP is −52.9 meV per GPa.", "The gap stays direct, so the least direct gap has nearly the same slope.", "The integral of the spin density's size, which is 0.19 μB per atom, changes by 0.00% when squeezed and by 0.00% when stretched, so d ln m/d ln V is 0.00.", "A slope of under 1 eV in the volume is within the method's error, so even its sign is unsure."]}, "run_times": {"this_property": ["r²SCAN+U+rVV10 relaxation in a fixed cell, 9 runs (44 atoms, 45 k-points, spin-polarised): from 67 s (1 step) to 3.5 min (5 steps) on 16 vCPUs (AMD EPYC), summing to 20 min.", "r²SCAN+U+rVV10 single point with band energies, 3 runs (44 atoms, 45 k-points, bands at 27 k-points, spin-polarised): 84 s to 1.7 min each on 16 vCPUs (AMD EPYC), summing to 4.5 min.", "Together these used 6.6 vCPU-hours."]}}